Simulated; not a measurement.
{"formula": "AgZr2F11", "space_group": "Ibam", "property": "orbital make-up of the electronic states", "method": {"name": "r²SCAN, with Löwdin's projections of the states", "program": "our DFT code", "known_error": "In our tests on 61 crystals, our DFT code and VASP agreed within 0.05 eV on a centre and 1 point on a share nine times in ten, but another choice of orbitals often changes a share by 10 to 60% of itself, and typically moves a centre by 0.1 eV, or by 0.3 for an early metal's d and 0.7 for a metal's p."}, "notes": ["Our DFT code projects the states on free atoms' orbitals, made orthogonal by Löwdin's method, and our own script averages over energy, so counts and shares are approximate.", "A shell's centre is the mean energy of the middle 80% of its filled states, over all its element's atoms, and its marks are the means around their 10% and 90% points. Its count includes its share of the bonds, so a formally empty shell has one too.", "What a shell has below the lowest energy that is counted, as in the 2s bands of N, O and F, is left out, so its count can be short.", "Energies are from the valence-band top, and states are counted down to −12 eV. A shell may have gaps between its marks, so its centre is a mean and needn't be a level. Weight in a distant band can pull a mark far out, and the centre too.", "The shares of the highest filled and the lowest empty state are means over any states that are degenerate with them. Those within 0.3 eV can differ, since a flatter band nearby can outweigh that state.", "The rest of the states lies in shells that aren't named, such as most elements' outer s, or in no orbital, as between the atoms. Most metals' empty p shells aren't projected on, so their neighbours' counts and shares take in part of that weight.", "The remaining notes are on the crystal's structure and ground state.", "In our tests on oxides and fluorides of Cu or Ag that is beyond divalent, the gap in r²SCAN was typically 45 to 65% narrower than HSE06's, which may itself be too wide."], "values": {"filled_shells": {"Ag 4d": {"electrons_per_atom": 8.8, "centre_eV": -3.08, "lower_mark_eV": -5.7, "upper_mark_eV": -0.6}, "Zr 4d": {"electrons_per_atom": 1.5, "centre_eV": -2.74, "lower_mark_eV": -4.3, "upper_mark_eV": -1.1}, "F 2p": {"electrons_per_atom": 5.5, "centre_eV": -1.76, "lower_mark_eV": -4.1, "upper_mark_eV": -0.4}}, "shares_within_0.3_eV_of_the_valence_band_top_percent": {"F 2p": 95, "Ag 4d": 4, "the rest": 1}, "shares_within_0.3_eV_of_the_conduction_band_bottom_percent": {"F 2p": 46, "Ag 4d": 46, "Zr 4d": 3, "the rest": 5}, "shares_of_the_highest_filled_state_percent": {"F 2p": 98, "Zr 4d": 1}, "shares_of_the_lowest_empty_state_percent": {"Ag 4d": 48, "F 2p": 44, "Zr 4d": 3, "the rest": 5}}, "structure": {"cell": {"a": 7.825, "b": 10.237, "c": 10.369}, "sites": [["Ag", "4a", 0, 0, 0.25], ["Zr", "8j", 0.0785, 0.3065, 0], ["F", "4d", 0.5, 0, 0], ["F", "8j", 0.1864, 0.7004, 0], ["F", "16k", 0.0142, 0.1331, 0.1204], ["F", "16k", 0.1748, 0.3681, 0.1593]], "relaxed_in": "r²SCAN", "starting_structure": "a calculated one from the Alexandria database"}, "ground_state": {"method": "r²SCAN", "program": "our DFT code", "energy_above_hull_meV_per_atom": 100, "magnetic_order": "none"}, "run_times": {"this_property": ["Our DFT code, r²SCAN single point with density of states (28 atoms, 4×4×4 k-mesh, 9×9×9 k-mesh for the density of states): 80 s on 16 vCPUs (Intel Xeon)."]}}